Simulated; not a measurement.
{"formula": "Cu3Al", "space_group": "Pmmn", "property": "dilute substitutional solute", "of": {"solute": "Nb"}, "method": {"name": "r²SCAN supercell, relaxed in a fixed cell and corrected for its strain", "program": "dft", "known_error": "In pure non-magnetic metals, plain r²SCAN missed 22 measured heats of solution by 0.13 eV on average and up to 0.5, 32 changes of volume by 0.6 Å³ and up to 3.8, with transition metals' the worst, and 18 bindings with a vacancy by 0.07 eV and up to 0.2, and all three heats at saturation were 0.3 to 0.7 eV too high; no compound was checked."}, "notes": ["One atom of Nb took the place of one of Al or Cu in a supercell of 64 atoms that repeats every 9.8 Å, and the atoms were relaxed in the fixed cell. Each of three unlike sites was calculated.", "An element's sites are numbered in the order in which the structure lists them."], "values": {"replaces": "Al", "heat_of_solution_from_its_element_eV": 0.86, "chemical_potential_of_the_replaced_atom_for_that_heat_from_its_element_eV": -0.69, "heat_of_solution_at_saturation_eV": 1.26, "change_of_volume_Å3_per_solute_atom": 5.1}, "structure": {"origin_choice": 2, "cell": {"a": 4.189, "b": 5.119, "c": 4.492}, "sites": [["Cu", "2a", 0.25, 0.25, 0.1661], ["Cu", "4e", 0.25, 0.0009, 0.6627], ["Al", "2b", 0.25, 0.75, 0.1632]], "relaxed_in": "r²SCAN", "starting_structure": "a calculated one from the Materials Project"}, "ground_state": {"method": "r²SCAN", "program": "dft", "energy_above_hull_meV_per_atom": 0, "magnetic_order": "none"}, "notes_on_the_results": {"notes": ["Its heat of solution on Al is 0.86 eV, counted from bcc Nb (space group Im-3m). That is for the growth of the host that favours the solute most, with a chemical potential, counted from the element at 0 K, of −0.69 eV for Al, in equilibrium with solid Cu₁₀Al₃ (structure by analogy). The heat would be 1.10 eV on Cu2 and 1.18 eV on Cu1, in the growth that favours each. So those differences needn't be site preferences. The Nb prefers the site of Al to that of Cu2 by 0.27 eV where the host is grown poorest in Al, and the site of Al to that of Cu2 by 0.14 eV where it is poorest in Cu. At saturation the heat on Al is 1.26 eV, with chemical potentials, counted from the elements at 0 K, of −0.40 eV for Nb and −0.69 eV for Al, in equilibrium with solid Cu₁₀Al₃ (structure by analogy) and solid Nb₂CuAl₃ from OQMD. That heat depends on how stable solid Cu₁₀Al₃ and solid Nb₂CuAl₃ really are, for which only a predicted structure was used. The higher the heat at saturation, the less dissolves.", "With the Nb on Al, relaxing moves the nearest atoms: 12 Cu by 0.05 Å outwards on average. The Nb ends 0.04 Å off the site, and as nearest neighbours has 12 Cu at 2.60 to 2.64 Å. By the cell's stress and the host's bulk modulus, each atom of Nb would swell the crystal by 5.1 Å³, or 42% of a mean atom's volume. For the fixed cell's strain, 0.01 eV has been taken off its energy there. The Nb has next to no moment.", "On Cu2 the Nb would change the volume by +9.9 Å³, and has 8 Cu at 2.62 to 2.64 Å and 4 Al at 2.70 Å. On Cu1 it would change the volume by +10.2 Å³, and has 8 Cu at 2.61 to 2.68 Å and 4 Al at 2.66 to 2.72 Å.", "No site between the atoms was calculated. Each cell was relaxed again after the Nb had been pushed 0.3 Å off its place, so that no symmetry could hold it. That gained no more than 0.02 eV. A lower form may still have been missed. Zero-point motion and the entropy of vibrations are left out."]}, "run_times": {"this_property": ["Choice of a supercell: 3 s on 16 vCPUs (AMD EPYC).", "r²SCAN single point (8 atoms, 1,728 k-points): 33 s on 4 vCPUs (Intel Xeon 6975P-C).", "r²SCAN single point, 8 runs: from 13 s (8 atoms, 1,728 k-points) to 5.5 min (64 atoms, 6×6×6 k-mesh) on 16 vCPUs, summing to 21 min.", "r²SCAN relaxation in a fixed cell, 9 runs (64 atoms, 3×3×3 k-mesh): from 63 s (4 steps) to 2.3 min (5 steps) on 16 vCPUs (AMD EPYC), summing to 15 min.", "Together these used 9.6 vCPU-hours.", "Its runs, timed or not, include those on the perfect crystal, but not any shared ones behind its elements' energies and its competing phases."]}}